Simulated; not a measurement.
{"formula": "Na2YIrO6", "space_group": "P2_1/c", "property": "orbital make-up of the electronic states", "method": {"name": "r²SCAN, with Löwdin's projections of the states", "program": "our DFT code", "known_error": "In our tests on 61 crystals, our DFT code and VASP agreed within 0.05 eV on a centre and 1 point on a share nine times in ten, but another choice of orbitals often changes a share by 10 to 60% of itself, and typically moves a centre by 0.1 eV, or by 0.3 for an early metal's d and 0.7 for a metal's p."}, "notes": ["Our DFT code projects the states on free atoms' orbitals, made orthogonal by Löwdin's method, and our own script averages over energy, so counts and shares are approximate.", "A shell's centre is the mean energy of the middle 80% of its filled states, over all its element's atoms, and its marks are the means around their 10% and 90% points. Its count includes its share of the bonds, so a formally empty shell has one too.", "What a shell has below the lowest energy that is counted, as in the 2s bands of N, O and F, is left out, so its count can be short.", "Energies are from the Fermi level, and states are counted down to −12 eV. A shell may have gaps between its marks, so its centre is a mean and needn't be a level. Weight in a distant band can pull a mark far out, and the centre too.", "Densities of states are of both spins, and are converged to about 5%, except beside narrow peaks and in dips. Those at the Fermi level are averaged over about 0.1 eV, so beside a steep edge they take in its tail.", "The rest of the states lies in shells that aren't named, such as most elements' outer s, or in no orbital, as between the atoms. Most metals' empty p shells aren't projected on, so their neighbours' counts and shares take in part of that weight.", "The d shell of Y is wide enough to take in part of the neighbours' states, so its weight in the filled states and at the Fermi level can be too high.", "These states are calculated without spin–orbit coupling, which would split Ir 5d.", "The remaining notes are on the crystal's structure and ground state.", "Without a U, r²SCAN can turn an insulating oxide or halide with moments into a metal.", "The magnetic orders were compared without spin–orbit coupling, which is strong on Ir, and can change which is lowest.", "r²SCAN can give a metal moments that are too large, or that the real one lacks, and can choose the wrong order."], "structure": {"cell": {"a": 5.556, "b": 5.684, "c": 9.669, "beta": 124.7}, "sites": [["Na", "4e", 0.2605, 0.043, 0.7498], ["Y", "2a", 0, 0, 0], ["Ir", "2d", 0.5, 0, 0.5], ["O", "4e", 0.1801, 0.0276, 0.272], ["O", "4e", 0.2702, 0.6844, 0.0453], ["O", "4e", 0.3725, 0.2253, 0.0504]], "relaxed_in": "r²SCAN", "starting_structure": "a calculated one from the Alexandria database"}, "values": {"filled_shells": {"Y 4d": {"electrons_per_atom": 1.2, "centre_eV": -3.18, "lower_mark_eV": -6.5, "upper_mark_eV": -1.1}, "Ir 5d": {"electrons_per_atom": 5.8, "centre_eV": -5.83, "lower_mark_eV": -6.8, "upper_mark_eV": -1.3}, "O 2p": {"electrons_per_atom": 4.9, "centre_eV": -2.75, "lower_mark_eV": -6.1, "upper_mark_eV": -1.0}}, "states_at_the_fermi_level_per_eV_per_atom": 0.44, "mean_states_per_eV_per_atom_in_ranges_from_the_fermi_level": {"−1.5 to 0 eV": 0.52, "−0.3 to 0 eV": 0.4, "0 to 0.3 eV": 0.33, "0 to 1.5 eV": 0.27}, "shares_at_the_fermi_level_percent": {"O 2p": 61, "Ir 5d": 34, "Y 4d": 1, "the rest": 3}, "states_at_the_fermi_level_per_eV_per_atom_of_its_element": {"Y 4d": 0.065, "Ir 5d": 1.51, "O 2p": 0.44}}, "ground_state": {"method": "r²SCAN", "program": "our DFT code", "energy_above_hull_meV_per_atom": 48, "magnetic_order": "antiferromagnetic"}, "notes_on_the_results": {"notes": ["Within 1.5 eV of the Fermi level the density of states, per eV and atom and averaged over about 0.1 eV, is highest (1.02) at the lower end of that range. Within 1.5 eV of the Fermi level it is lowest (0.000) at the upper end of that range."]}, "run_times": {"this_property": ["Our DFT code, r²SCAN single point with density of states (40 atoms, 96 k-points, 768-point k-mesh for the density of states, spin-polarised): 5.5 min on 16 vCPUs (Intel Xeon)."]}}